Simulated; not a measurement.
{"formula": "WB2", "space_group": "P6_3/mmc", "property": "the elastic constants, and the bulk, shear and Young's moduli", "method": {"name": "small strains, starting from the crystal as relaxed in RPBE", "program": "our DFT code", "run_in": "RPBE", "as_run": ["Our DFT code strained the relaxed crystal, in RPBE."], "in_general": "The cell is strained slightly along each independent direction, its atoms are relaxed, and the elastic constants are read from the stresses, in the ground state's own method and magnetic order. The moduli are Hill's means for a dense polycrystal at 0 K. They say how a perfect crystal gives at first, and nothing of when it yields or breaks. Our DFT code, VASP or ABINIT gives the forces and stresses, and our own scripts fit the constants to them. Outside our DFT code they also relax the atoms, and they correct VASP's stress for its cutoff.", "caveats": ["This compound was long called W₂B₅, but is now known to be W₂B₄."]}, "notes": ["Our DFT code strained the relaxed crystal, in RPBE."], "structure": {"cell": {"a": 3.032, "c": 14.111}, "sites": [["W", "4f", "1/3", "2/3", 0.6351], ["B", "2b", 0, 0, 0.25], ["B", "2c", "1/3", "2/3", 0.25], ["B", "4f", "1/3", "2/3", 0.023]], "relaxed_in": "RPBE", "starting_structure": "a calculated one from the Materials Project"}, "values": {"bulk_modulus_in_GPa": 312, "shear_modulus_in_GPa": 217, "Young's_modulus_in_GPa": 528}, "notes_on_the_results": {"notes": ["Elastic constants in GPa (atoms relaxed under strains of about 2%, x along a and y in the plane of a and b): C₁₁ = 575, C₁₂ = 143, C₁₃ = 182, C₃₃ = 658, C₄₄ = 218.", "A polycrystal, by Hill's mean: bulk modulus 312 GPa, shear modulus 217 GPa, Young's modulus 528 GPa, Poisson's ratio 0.22."]}, "run_times": {"this_calculation": ["Our DFT code, RPBE relaxation in a fixed cell for the elastic constants, 4 runs (12 atoms, 2,420 k-points, 4 steps): 13 to 65 s each on 16 vCPUs, summing to 2.5 min."]}}